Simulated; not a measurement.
{"formula": "Sr3Pt2Sb3", "space_group": "Cmcm", "property": "optical response and colour of a metal", "method": {"name": "r²SCAN+rVV10", "program": "dft", "known_error": "In our tests on 21 metals, its reflectance near 633 nm missed the measured one by 4 percentage points in the median, but by 19 to 28 in copper, TiN and AuAl₂, and in an earlier test by 38 in VN."}, "notes": ["The spectrum is that of independent particles, without local fields or spin–orbit coupling. The free electrons' damping isn't calculated, but taken as 0.1 eV. The transitions between bands are smeared by 0.1 eV, and their lifetimes, which would smooth peaks and dips, are left out.", "A reflectance is a flat surface's at normal incidence, and the colour is that of its mirror reflection in daylight. They and ε are means over polarisations. The film is free-standing and has that mean ε, and the sunlight is AM1.5G. The sphere is far smaller than the wavelength, and a value for a range is a mean over photon energy. The dip is the lowest clear local minimum from 390 to 750 nm, and its place is only rough.", "The lowest plasmon is taken as the first energy at which ε₁ rises through zero with an ε₂ under 2, or under 5 if that zero is sharp. The strongest peak of energy loss can lie far higher. Over 8 eV ε₁ often grazes zero, so the plasmon can be many eV wide, and another zero could have counted. Its energy hasn't been tested against measurement."], "values": {"unscreened_plasma_energy_of_free_electrons_eV": 2.74, "least_unscreened_plasma_energy_over_polarisations_eV": 2.21, "polarisation_of_plasmon_and_onset": "along a", "lowest_plasmon_eV": 12.83, "interband_onset_eV": null, "reflectance_percent": {"450 nm": 41, "550 nm": 39, "633 nm": 43, "650 nm": 43}, "permittivity_at_633_nm": {"ε1": 5.6, "ε2": 14}, "dip_in_reflectance": {"wavelength_nm": 500, "reflectance_percent": 38}, "interband_ε2": {"0.5 eV": 20, "0.75 eV": 16, "1 eV": 13, "1.25 eV": 12, "1.5 eV": 11, "2 eV": 13, "3 eV": 12, "5 eV": 7.4}, "colour_CIELAB": {"L*": 69, "a*": 4, "b*": -1, "C*": 4}, "sunlight_absorbed_by_an_opaque_piece_percent": 57, "daylight_through_a_10_nm_film_percent": 36, "width_of_hyperbolic_range_eV": 0.0, "absorption_of_a_small_sphere_in_water_um2_per_um3": {"400 to 700 nm": 15, "700 to 1350 nm": 6.6}, "mean_interband_ε2_from_800_to_2500_nm": 14}, "structure": {"cell": {"a": 4.702, "b": 11.443, "c": 15.728}, "sites": [["Sr", "4c", 0, 0.1287, 0.25], ["Sr", "8f", 0, 0.4132, 0.1104], ["Pt", "8f", 0, 0.3022, 0.6], ["Sb", "4c", 0, 0.8268, 0.25], ["Sb", "8f", 0, 0.1314, 0.0332]], "relaxed_in": "r²SCAN+rVV10", "starting_structure": "a calculated one from the Alexandria database"}, "ground_state": {"method": "r²SCAN+rVV10", "program": "dft", "energy_above_hull_meV_per_atom": 30, "magnetic_order": "none"}, "notes_on_the_results": {"notes": ["The free electrons' plasma energy is 2.74 eV (3.4 along a, 2.2 along b and 2.5 along c). The plasmon is given for light polarised along a, where the crystal conducts best. That polarisation's ε₁ first rises through zero at 1.01 eV, but with an ε₂ of 12 that is too damped to count as a plasmon. The lowest zero that is sharp, or has little loss, is the plasmon at 12.83 eV.", "Up to 8 eV, the mean ε₂ of the transitions between bands has a local peak of 14 at 1.8 eV. For light polarised along a, the ε₂ of the transitions between bands is already over 1 at 0.3 eV, the lowest energy that is looked at, so no onset is given. A clear window, in which it stays under 1 just above the plasmon, is looked for only where the plasmon lies under 5 eV.", "At 633 nm, depending on the polarisation, it reflects 39% along a, 43% along b and 45% along c, a contrast of 5 points by the unrounded values.", "The absorption of a small sphere of it in water has no strong, clear peak between 0.5 and 5 eV, but rises to 56 μm² per μm³ by 5 eV. The sphere's plasmon needs ε₁ near −3.5 and a small ε₂.", "From 0.32 eV to 1.01 eV, ε₁ is negative for one polarisation and positive for another, and that is the widest of several such stretches. But to count as hyperbolic it has to be larger in size than ε₂ in both, and no such range is 0.05 eV wide. Within that stretch it comes nearest at 0.78 eV, where ε is −3.9 + 13i along a, 3.1 + 26i along b and 3.2 + 11i along c."]}, "run_times": {"this_property": ["r²SCAN+rVV10 single point with independent-particle optics (16 atoms, 160 k-points, 40-point k-mesh for the optics, 278 bands, k·p interpolation between the k-points): 70 s on 16 vCPUs (AMD EPYC)."]}}